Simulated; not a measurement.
{"formula": "KCuF3", "space_group": "P4/mbm", "property": "altermagnetism and spin splitting", "method": {"name": "r²SCAN+U (U = 3 eV on Cu)", "program": "dft", "known_error": "Its classing of a given order agreed with a second analysis for all 137 antiferromagnets in our tests, so it is as sure as the calculated order and structure."}, "notes": ["In the calculated order, spins are opposed in all of the Cu–Cu pairs at 3.93 Å and in none at 4.12 Å. The real crystal's pattern can be another.", "The remaining notes are on the crystal's structure and ground state.", "In our tests on five chlorides and bromides, the gap in r²SCAN with a U was up to 1.5 eV too narrow. We have tested no fluoride, whose gap may be several eV too narrow.", "r²SCAN+U can choose the wrong magnetic order, or give one to a crystal that really has none."], "values": {"is_altermagnet": false, "largest_spin_moment_within_a_sphere_μB": 0.79, "best_other_order_less_best_altermagnet_meV_per_magnetic_atom": -28}, "measured": ["Measured: ordered moment 0.45 μB (tetragonal D4h^5, for Cu, 4.2 K).", "Measured: ordered moment 0.46 μB (tetragonal polytype, P4/mbm, for Cu)."], "structure": {"cell": {"a": 5.823, "c": 3.928}, "sites": [["K", "2a", 0, 0, 0], ["Cu", "2c", 0, 0.5, 0.5], ["F", "2d", 0, 0.5, 0], ["F", "4h", 0.2288, 0.7288, 0.5]], "relaxed_in": "r²SCAN+U (U = 3 eV on Cu)", "starting_structure": "a calculated one from the Materials Project"}, "ground_state": {"method": "r²SCAN+U", "program": "dft", "energy_above_hull_meV_per_atom": 0, "magnetic_order": "antiferromagnetic"}, "notes_on_the_results": {"notes": ["It isn't an altermagnet, since a translation takes one spin's atoms to the other's, which makes the two spins' bands the same at every k-point. Of the orders that were searched, the best altermagnet lies 28 meV per Cu higher. That compares the best order of each sort on the structure and k-points of the search's rougher runs, and so leaves out what each gains by relaxing."]}}